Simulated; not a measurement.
{"formula": "CsCr5Se8", "space_group": "C2/m", "property": "magnetic ordering temperature, exchange couplings and magnons", "method": {"name": "r²SCAN fit to collinear orders' energies, with a classical Monte Carlo", "program": "The DFT code and UppASD 6.0.2", "known_error": "On insulators in our tests, it came within a quarter of the measured ordering temperature for 8 of 17, and was mostly too high."}, "notes": ["These values belong to the calculated collinear order, which may well not be the real one, and another order would have others.", "The couplings are from the energies of collinear orders, with the relaxed crystal held. 40 runs were made, in cells of up to 42 atoms. The k-meshes have 75 to 192 points.", "The Curie–Weiss temperature is much rougher than an ordering temperature, and can have the wrong sign where couplings compete.", "A coupling's neighbours are the number of such pairs that an atom of its first site has, on average.", "With the same couplings, quantum spins S would have mean-field and Curie–Weiss temperatures (S + 1)/S times as large as these classical ones.", "For Cr, Mn, Fe and Ni, r²SCAN's couplings are about 1.2 to 2.2 times too strong (judging by Alaei et al., arXiv:2504.15764). Classical spins order too low, which partly hides that in the temperature.", "An element's sites are numbered as they come in the structure.", "The remaining notes are on the crystal's structure and ground state.", "r²SCAN can choose the wrong magnetic order, or give one to a crystal that really has none."], "caution": "The crystal's structure or ground state is in some doubt; see the notes after the results.", "values": {"curie_temperature_K": 154, "mean_field_temperature_K": 306, "curie_weiss_temperature_K": 270, "model_keeps_the_order": true, "magnon_bandwidth_meV": 87, "spin_wave_stiffness_meV_Å2": 70, "exchange_stiffness_pJ_per_m": 1.3, "mean_spins_with_what_they_induce_μB": {"Cr1": 3.0, "Cr2": 3.0, "Cr3": 3.0}, "chief_couplings": [{"pair": "Cr2–Cr3", "distance_Å": 3.15, "neighbours": 1, "J_meV": -3.2}, {"pair": "Cr2–Cr3", "distance_Å": 4.73, "neighbours": 2, "J_meV": 3.1}, {"pair": "Cr2–Cr3", "distance_Å": 4.86, "neighbours": 2, "J_meV": 1.7}, {"pair": "Cr2–Cr3", "distance_Å": 6.25, "neighbours": 1, "J_meV": 1.1}, {"pair": "Cr2–Cr3", "distance_Å": 6.8, "neighbours": 1, "J_meV": 0.9}, {"pair": "Cr2–Cr3", "distance_Å": 7.26, "neighbours": 2, "J_meV": 0.21}, {"pair": "Cr1–Cr2", "distance_Å": 3.6, "neighbours": 4, "J_meV": 11.3}, {"pair": "Cr1–Cr2", "distance_Å": 6.34, "neighbours": 4, "J_meV": 0.43}, {"pair": "Cr1–Cr2", "distance_Å": 6.44, "neighbours": 2, "J_meV": 0.44}, {"pair": "Cr1–Cr2", "distance_Å": 7.42, "neighbours": 4, "J_meV": -1.1}, {"pair": "Cr3–Cr3", "distance_Å": 3.61, "neighbours": 2, "J_meV": 22.4}, {"pair": "Cr3–Cr3", "distance_Å": 3.69, "neighbours": 2, "J_meV": 16.5}, {"pair": "Cr3–Cr3", "distance_Å": 7.39, "neighbours": 2, "J_meV": -1.2}, {"pair": "Cr1–Cr1", "distance_Å": 3.69, "neighbours": 2, "J_meV": 4.8}, {"pair": "Cr1–Cr1", "distance_Å": 7.39, "neighbours": 2, "J_meV": -1.6}, {"pair": "Cr2–Cr2", "distance_Å": 3.69, "neighbours": 2, "J_meV": 14.1}, {"pair": "Cr2–Cr2", "distance_Å": 3.84, "neighbours": 2, "J_meV": 4.0}, {"pair": "Cr2–Cr2", "distance_Å": 6.17, "neighbours": 1, "J_meV": -0.2}, {"pair": "Cr2–Cr2", "distance_Å": 6.49, "neighbours": 2, "J_meV": -1.0}, {"pair": "Cr2–Cr2", "distance_Å": 7.19, "neighbours": 2, "J_meV": -3.6}, {"pair": "Cr1–Cr3", "distance_Å": 4.69, "neighbours": 4, "J_meV": 2.0}, {"pair": "Cr1–Cr3", "distance_Å": 7.02, "neighbours": 4, "J_meV": -0.5}, {"pair": "Cr1–Cr3", "distance_Å": 7.19, "neighbours": 2, "J_meV": 0.6}]}, "structure": {"cell": {"a": 19.04, "b": 3.693, "c": 9.236, "beta": 104.82}, "sites": [["Cs", "2a", 0, 0, 0], ["Cr", "2d", 0, 0.5, 0.5], ["Cr", "4i", 0.1596, 0, 0.4812], ["Cr", "4i", 0.2049, 0, 0.8342], ["Se", "4i", 0.0758, 0, 0.6515], ["Se", "4i", 0.2608, 0, 0.3422], ["Se", "4i", 0.3279, 0, 0.0123], ["Se", "4i", 0.4122, 0, 0.6656]], "relaxed_in": "r²SCAN", "starting_structure": "a calculated one from the Materials Project"}, "ground_state": {"method": "r²SCAN", "program": "dft", "energy_above_hull_meV_per_atom": 0, "magnetic_order": "ferromagnetic", "kind_of_order_is_decided_in_this_method": false}, "notes_on_the_results": {"notes": ["They are fitted to E = −Σ J e·e over pairs of unit vectors, so a positive J favours parallel spins. There are 29 couplings, out to 7.4 Å, which take in those of longer bonds. Of the couplings, 6 are too small to tell from none, and taken as none. The fit misses the energies by 0.16 meV per spin, where those energies span 53 meV per spin.", "All of one atom's couplings add up to: Cr1 +57.3, Cr2 +57.8, Cr3 +88.1 meV.", "In the model this order is stable against every small turn, so no spiral, canting or other order lies lower.", "The magnons are from linear spin-wave theory without anisotropy. Their stiffness is the geometric mean of three principal values that run from 48 to 130 meV Å².", "The remaining notes are on the crystal's structure and ground state.", "The magnetic order is undecided, since the lowest states are too close to rank with confidence.", "The gap depends on the order: in r²SCAN and on the same k-points, another state, with opposed spins and no net moment, has a gap that is 0.42 eV wider.", "Without a U, the gap in r²SCAN of a compound with moments on an open d shell can be several times too narrow."]}, "run_times": {"this_property": ["r²SCAN single point, 22 runs (spin-polarised): from 43 s (28 atoms, 96 k-points) to 9.9 min (42 atoms, 75 k-points) on 16 vCPUs (Intel Xeon), summing to 1.7 h.", "r²SCAN single point, 18 runs (spin-polarised): from 73 s (14 atoms, 192 k-points) to 7.8 min (28 atoms, 96 k-points) on 4 vCPUs (Intel Xeon), summing to 72 min.", "UppASD, classical Heisenberg Monte Carlo temperature scan with the model's ground state and spin waves (5 spins and 59 couplings per cell, supercells of some thousands of spins): 19 s on 16 vCPUs (AMD EPYC).", "Together these used 32 vCPU-hours."]}}